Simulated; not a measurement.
{"formula": "Tm4O4(BO3)Cl", "space_group": "P2_1/c", "property": "point defect", "of": {"defect": "interstitial O"}, "method": {"name": "r²SCAN supercell at one k-point, searched from several starting structures in PBEsol, corrected for its size, and set against HSE06's band edges", "program": "VASP 6.6.1, with our DFT code for the band edges and the permittivity, and pydefect 0.10.1 for the correction"}, "notes": ["Charges from +2 to −2 were calculated, in a supercell of 104 atoms whose images lie 11.5 Å apart. There, at one mean-value k-point, away from Γ, VASP relaxed 16 defect structures with PBEsol, and then, with r²SCAN, the best at each charge that the defect held. A relaxation stops, often at its first step in the second functional, once it is predicted to gain under 4 meV more in the first or 8 meV in the second, and that gain is counted. One that runs out of steps may have up to 50 meV left. The size correction (after Kumagai and Oba) uses a static permittivity of 9.2 to 12.7 by axis.", "Aligned by the mean electrostatic potential, HSE06's valence-band top lies 0.73 eV below r²SCAN's, and its conduction-band bottom 0.27 eV above r²SCAN's, whose gap is 5.53 eV with the supercell's settings. The 4f electrons of Tm are held in the core, so any band edge, level or trapping that they would bring is left out. Unless it is said below, a deep level stays put while those edges move, so its depth changes by that edge's shift.", "The remaining notes are on the crystal's structure and ground state.", "Tm is calculated as trivalent, with its 4f electrons held in the core, so their moment and levels are left out. Its PAW file is pslibrary's, regenerated with an added f projector that was set by agreement with VASP.", "Tm's empty 4f level may really lie below the conduction band, and narrow the gap.", "The gap in r²SCAN is usually too narrow, unless a real 4f level lies inside it."], "caution": "Some of these results are doubtful; see the notes after them.", "structure": {"cell": {"a": 8.403, "b": 7.875, "c": 11.953, "beta": 118.92}, "sites": [["Tm", "4e", 0.0677, 0.1403, 0.4184], ["Tm", "4e", 0.0722, 0.6169, 0.4067], ["Tm", "4e", 0.295, 0.1239, 0.7768], ["Tm", "4e", 0.3178, 0.6147, 0.7778], ["B", "4e", 0.3701, 0.1317, 0.0859], ["O", "4e", 0.04, 0.1226, 0.5971], ["O", "4e", 0.0765, 0.6205, 0.5928], ["O", "4e", 0.1809, 0.1176, 0.2825], ["O", "4e", 0.1874, 0.6374, 0.2716], ["O", "4e", 0.2705, 0.1091, 0.9559], ["O", "4e", 0.3869, 0.2072, 0.6334], ["O", "4e", 0.4415, 0.5022, 0.6674], ["Cl", "4e", 0.3802, 0.6552, 0.0293]], "relaxed_in": "r²SCAN", "starting_structure": "a calculated one from the Materials Project"}, "values": {"host_band_gap_eV": 6.53, "stable_charges": [1, 0, -1, -2], "transition_levels": [{"charges": "+1/0", "above_valence_band_eV": 0.4, "below_conduction_band_eV": 6.13}, {"charges": "0/-1", "above_valence_band_eV": 2.4, "below_conduction_band_eV": 4.13}, {"charges": "-1/-2", "above_valence_band_eV": 2.7, "below_conduction_band_eV": 3.83}], "formation_energy_with_fermi_level_at_valence_band_top_eV": {"+1": 1.93, "0": 2.33, "-1": 4.72, "-2": 7.42}, "formation_energy_with_fermi_level_in_mid_gap_eV": 0.89, "growth_for_these_energies": {"favours_the_defect": "most", "chemical_potentials_from_elements_at_0_K_eV": {"O": -1.36}, "in_equilibrium_with": ["Cl₂ gas at 1000 K and 1 bar", "solid Tm₂O₃ from the Materials Project", "solid TmOCl from the Materials Project"]}, "opposite_growth": {"chemical_potentials_from_elements_at_0_K_eV": {"O": -4.69}, "in_equilibrium_with": ["solid Tm₂O₃ from the Materials Project", "solid TmBO₃ (structure by analogy)", "solid B₆O from the Materials Project"], "adds_to_formation_energy_eV": 3.33}, "unpaired_electrons": {"+1": 1, "0": 0, "-1": 1, "-2": 0}, "capture_of_a_carrier": {"charge_before": -1, "captures": "electron", "zero_phonon_line_eV": 3.84, "relaxation_energy_eV": 1.58, "mean_phonon_energy_meV": 64, "huang_rhys_factor": 24.7, "classical_barrier_to_nonradiative_capture_eV": 0.8, "emission_peak_if_radiative_eV": 2.25, "emission_width_at_300_K_eV": 0.82}}, "ground_state": {"method": "r²SCAN", "program": "our DFT code", "energy_above_hull_meV_per_atom": 2, "magnetic_order_without_4f_moments": "none"}, "notes_on_the_results": {"notes": ["At a charge of −2, it has 6 Tm at 2.31 to 2.46 Å and 7 O at 2.38 to 2.67 Å. At a charge of −1, with one unpaired electron and 77% of the atoms' spin on two O, it has 4 O at 2.09 to 2.53 Å and 4 Tm at 2.37 to 2.53 Å. At a charge of 0, it has 1 O at 1.47 Å. At a charge of +1, with one unpaired electron and 66% of the atoms' spin on two O and one Cl, it has 1 O at 1.40 Å.", "The competing phases have Tm only as trivalent, so a real phase with another valence could raise the defect's least cost. These energies put the crystal 2 meV per atom above its competing phases of other formulas, which is within the functional's error, so it is taken as level with them, which narrows the chemical potentials' range or fixes them. From its element at 0 K, whatever else that would form, it costs 1.36 eV less.", "At a charge of −1 the defect can capture an electron from the conduction-band bottom, which frees 3.84 eV. The atoms then move, by 4.2 amu^½ Å in mass-weighted distance, and give 1.58 eV to phonons, so the emission peaks at 2.25 eV. Of that relaxation, 0.34 eV is the correction for the cell's size, mostly for the ions' polarisation beyond it. The motion and its forces are only those within the cell. By the forces that set off that motion, the phonons' mean energy is 64 meV, and so the Huang–Rhys factor is 25. That makes the band 0.75 eV wide at half its height in the cold, and 0.82 eV at 300 K. The two states' parabolas cross 0.80 eV up, which is the classical barrier to capture without light. Any error in HSE06's gap passes into these energies. Stiff modes rule the phonons' mean energy, so the Huang–Rhys factor is a lower bound. The electron is taken from its band's edge, though by this method it first traps itself in this crystal, by perhaps 0.82 eV, which would lower the zero-phonon line by as much. In our tests in GaN, this method's emission peaks were 0.15 to 0.9 eV too low.", "With the Fermi level at the valence-band top, the formation energy is 3.15 eV at a charge of +2. By these runs that charge is never stable, and in a larger cell the defect may not keep it.", "Cl₂ and O₂ are taken as no richer than at 1000 K and 1 bar, and all else is at 0 K. With the Fermi level less than 2.82 eV below the conduction-band bottom its energy is below zero, so it would form until it had pushed the Fermi level back.", "The level (+1/0) lies inside r²SCAN's own valence band, and would leave the gap if it moved with that edge to HSE06's. By this method, the last hole at a charge of +1 is bound hardly more deeply, if at all, than one that traps itself in the perfect crystal, which gains 0.88 eV with its self-interaction avoided. So it may belong or pass to the host, and that charge may not be stable. Each charge's spin was chosen at a k-point that splits degenerate levels, and in PBEsol unless another came close there, so a higher one may be the true one. Only its likeliest places were calculated, so a lower one may have been missed. Only the nearest neighbours are listed, so longer bonds may be left out. HSE06 often makes so wide a gap too narrow, by a few tenths of an eV or, in the widest, by over 2 eV, so levels may lie further from one edge or both than is given, and one just inside the true gap may be missed. The edges' error also passes into the formation energies of charged states, and of those with a shallow or localised carrier."], "on_the_method": {"known_error": "This sort of defect wasn't checked systematically, but donors' levels deeper than 0.1 eV were 0.4 eV from measured ones on average, and anion vacancies' 0.6 eV; formation energies were 0.5 eV off for Schottky and Frenkel pairs, nearly all in halides, and a like calculation of neutral oxygen vacancies was 0.8 eV off."}}, "run_times": {"this_property": ["Our DFT code, r²SCAN single point (52 atoms, 18 k-points): 16 s on 16 vCPUs (AMD EPYC).", "Our DFT code, HSE06 single point with band energies (52 atoms, 12 k-points, bands at 1 k-point): 3.5 min on 32 vCPUs (AMD EPYC).", "Our DFT code, r²SCAN single point with band energies (52 atoms, 30 k-points, bands at 4 k-points): 17 s on 16 vCPUs (AMD EPYC).", "Our DFT code, r²SCAN DFPT Γ-point phonons, permittivity and Born charges with their ground state (52 atoms, 18 k-points, 32-point k-mesh for the field's response in a reduced basis): 62 min on 16 vCPUs (AMD EPYC).", "pydefect, finite-size charge corrections, 18 runs: 2 to 3 s each on 4 vCPUs, summing to 43 s.", "Its runs, timed or not, include those on the perfect crystal, and any on an element, but not those behind its hull of competing phases."]}}